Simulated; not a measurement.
{"formula": "LaTiO2N", "space_group": "P1", "property": "relaxed structure and formation energy", "method": {"name": "r²SCAN", "program": "dft", "known_error": "On oxides and halides in our tests, it missed measured formation enthalpies by 0.07 eV per atom and volumes by 1% on average. Its competing phases and elements may have used any of our builds. Put on one zero, their energies agreed within 0.13 meV per atom in nine of ten, but about one magnetic run in fifty ended in another state."}, "notes": ["The hull is built from a list of measured and predicted phases of these elements, in the same method. Most of those were relaxed by a learned potential and then loosely by DFT, which in a few left the potential's cell as it was.", "In our tests the cohesive energies of 22 transition metals missed by 0.4 eV per atom on average, and a compound carries its elements' errors in proportion.", "A label such as La1 counts that element's sites, in the structure's order."], "caution": "Some of these results are doubtful; see the notes after them.", "values": {"formation_energy_eV_per_atom": -2.965, "energy_above_hull_meV_per_atom": 28, "cohesive_energy_eV_per_atom": 6.78, "band_gap_eV": 0.69, "gap_is_direct": true, "least_direct_gap_eV": 0.69, "density_g_per_cm3": 6.28, "volume_Å3_per_atom": 12.31, "magnetic_order": "none", "dimensions_of_bonding": 3, "is_polar": true, "nearest_neighbours_Å": {"Ti–N": 1.81, "Ti–O": 1.9, "La–O": 2.39}, "neighbours": {"La1": "9 O at 2.50 to 3.13 Å and 3 N (1 at 2.57, 1 at 2.60 and 1 at 2.78 Å) [distorted LaO₉N₃ cuboctahedron]", "La2": "7 O (3 at 2.48 to 2.59 and 4 at 2.99 to 3.22 Å) and 5 N at 2.56 to 3.01 Å [distorted LaO₇N₅ cuboctahedron]", "La3": "6 O at 2.39 to 3.05 Å and 5 N at 2.58 to 3.05 Å [1 more O at 3.30 Å]", "La4": "7 O at 2.44 to 3.04 Å and 3 N (1 at 2.49, 1 at 2.78 and 1 at 2.83 Å) [2 more O at 3.16 to 3.20 Å]", "Ti1": "4 N at 1.91 to 2.08 Å and 2 O at 2.01 and 2.12 Å [TiN₄O₂ octahedron, angles 86 to 95°]", "Ti2": "3 N (1 at 1.93, 1 at 1.98 and 1 at 1.99 Å) and 3 O (1 at 1.99, 1 at 2.04 and 1 at 2.14 Å) [TiN₃O₃ octahedron, angles 86 to 94°]", "Ti3": "6 O at 1.90 to 2.02 Å [TiO₆ octahedron, angles 86 to 93°]", "Ti4": "1 N at 1.81 Å and 5 O at 2.00 to 2.14 Å [TiNO₅ octahedron, uneven bonds, angles 83 to 97°]", "O1, O4, O5 and O8": "2 Ti at 1.99 to 2.14 Å (151 to 156° apart) and 4 La (2 at 2.39 to 2.63 and 2 at 2.97 to 3.30 Å)", "O2 and O6": "2 Ti at 1.97 to 2.04 Å (167 to 171° apart) and 4 La at 2.66 to 3.06 Å", "O3": "2 Ti at 1.90 and 2.14 Å (159° apart) and 4 La (2 at 2.52 to 2.60 and 2 at 3.05 to 3.13 Å)", "O7": "2 Ti at 1.94 and 2.07 Å (163° apart) and 3 La (1 at 2.59, 1 at 2.72 and 1 at 3.03 Å)", "N1 and N3": "2 Ti at 1.98 to 2.02 Å (172 to 174° apart) and 4 La at 2.56 to 2.83 Å", "N2": "2 Ti at 1.91 and 1.93 Å (160° apart) and 4 La (2 at 2.49 to 2.57 and 2 at 2.93 to 3.01 Å)", "N4": "2 Ti at 1.81 and 2.08 Å (164° apart) and 4 La at 2.58 to 3.05 Å"}, "shortest_distances_of_other_pairs_Å": {"La–Ti": 3.31, "La–La": 3.69, "Ti–Ti": 3.78}, "lowest_mixture_of_other_formulas": [{"formula": "La2TiO5", "space_group": "Pnma", "share_of_atoms": 0.4, "formation_energy_eV_per_atom": -3.678, "structure_is_from": "the Materials Project"}, {"formula": "Ti8N9", "space_group": "P-1", "share_of_atoms": 0.319, "formation_energy_eV_per_atom": -1.872, "structure_is_from": "our own calculations"}, {"formula": "La2O3", "space_group": "P-3m1", "share_of_atoms": 0.25, "formation_energy_eV_per_atom": -3.683, "structure_is_from": "the Materials Project"}, {"formula": "N2", "space_group": "Pa-3", "share_of_atoms": 0.031, "formation_energy_eV_per_atom": -0.016, "structure_is_from": "the Materials Project"}], "energy_above_that_mixture_meV_per_atom": 24}, "structure": {"cell": {"a": 5.604, "b": 5.589, "c": 7.862, "alpha": 90.12, "beta": 89.87, "gamma": 91.03}, "sites": [["La", "1a", 0, 0, 0], ["La", "1a", -0.0042, 0.9979, 0.531], ["La", "1a", 0.5045, 0.4951, 0.5276], ["La", "1a", 0.502, 0.4914, 0.0021], ["Ti", "1a", 0.009, 0.5025, 0.763], ["Ti", "1a", 0.491, 0.9845, 0.7668], ["Ti", "1a", 0.5001, 0.9928, 0.2616], ["Ti", "1a", 1.0047, 0.4967, 0.2732], ["O", "1a", 0.2376, 0.753, 0.204], ["O", "1a", 0.2613, 0.2502, 0.24], ["O", "1a", 0.4402, -0.0466, 0.4983], ["O", "1a", 0.5557, 0.0331, 0.0129], ["O", "1a", 0.7338, 0.2478, 0.7105], ["O", "1a", 0.7281, 0.7285, 0.2614], ["O", "1a", 0.7543, 0.2242, 0.3037], ["O", "1a", 0.933, 0.4434, 0.0089], ["N", "1a", 0.2373, 0.2304, 0.7658], ["N", "1a", 0.2558, 0.7347, 0.8066], ["N", "1a", 0.7529, 0.752, 0.7475], ["N", "1a", 1.0477, 0.5256, 0.5004]], "relaxed_in": "r²SCAN", "before_relaxation": {"source": "a calculated one from the Materials Project", "space_group": "P1", "cell": {"a": 5.593, "b": 5.594, "c": 8.005, "alpha": 90.04, "beta": 90.04, "gamma": 90.39}, "sites": [["La", "1a", 0, 0, 0], ["La", "1a", 0.0002, 0.9962, 0.5282], ["La", "1a", 0.5009, 0.4939, 0.5308], ["La", "1a", 0.5038, 0.4969, 0.005], ["Ti", "1a", 0.0112, 0.5004, 0.764], ["Ti", "1a", 0.497, 0.9864, 0.7668], ["Ti", "1a", 0.5018, 0.9994, 0.2636], ["Ti", "1a", 0.9996, 0.4969, 0.2768], ["O", "1a", 0.206, 0.8007, 0.2564], ["O", "1a", 0.3028, 0.299, 0.2588], ["O", "1a", 0.5055, 0.0107, 0.5065], ["O", "1a", 0.5058, 0.0098, 0.0174], ["O", "1a", 0.6873, 0.3101, 0.7663], ["O", "1a", 0.6963, 0.7044, 0.2593], ["O", "1a", 0.7976, 0.1979, 0.2587], ["O", "1a", 0.9876, 0.4936, 0.0151], ["N", "1a", 0.1969, 0.2033, 0.7614], ["N", "1a", 0.296, 0.7063, 0.7665], ["N", "1a", 0.7941, 0.8072, 0.7623], ["N", "1a", 0.9938, 0.4981, 0.5078]]}}, "notes_on_the_results": {"notes": ["DFT reaches this structure both by itself and after a learned potential has taken the relaxation's first steps. No distortion of lower symmetry was looked for, except any that an order of spins or orbitals brings, so the crystal may be unstable against one.", "With a gap as narrow as this crystal's, r²SCAN can put the wrong valley lowest, as it does in Ge.", "The crystal's relaxation moved far from the starting structure.", "Through its 6 to 9 O and 3 to 5 N, each La shares faces with 5 to 6 La and 4 to 8 Ti, edges with 0 to 1 La and 0 to 4 Ti, and corners with 9 to 11 La. Through its 2 to 6 O and 0 to 4 N, each Ti shares faces with 5 to 8 La, edges with 0 to 3 La, and corners with 6 Ti (Ti–N/O–Ti 151 to 174°).", "The formation energy is relative to double hcp La, ω-Ti (lower in r²SCAN than its usual form), O₂ molecules and N₂ molecules.", "The crystal lies 28 meV per atom above another structure of this formula, one from the Materials Project in space group I2_12_12_1. That structure has a formation energy of −2.993 eV per atom and 12.3 Å³ per atom, and is listed with 10 atoms in its primitive cell. On its own mesh of k-points, that structure's gap is 1.6 eV in r²SCAN.", "No moments survive from a start with parallel spins.", "The band gap is direct, at the zone-boundary point k = (0, 0, 0.5). Here k is in the reciprocal axes of the conventional cell.", "At its size, the gap in r²SCAN is typically 20 to 40% too narrow, by our tests, and can be under half the real one."]}, "run_times": {"relaxation_and_ground_state": ["The learned potential PET-MAD, first guess at the structure, which DFT may not use (20 atoms): 13 s on 4 vCPUs (AMD EPYC).", "r²SCAN single point, 5 runs (20 atoms): from 18 s (36 k-points, spin-polarised) to 44 s (192 k-points) on 16 vCPUs (Intel Xeon), summing to 2.6 min.", "r²SCAN relaxation, 2 runs (20 atoms): 17 s (36 k-points, 9 steps) and 59 s (72 k-points, 7 steps) on 16 vCPUs.", "r²SCAN single point with band energies, 2 runs (20 atoms, 96 k-points): 27 s (bands at 33 k-points) and 89 s (bands at 275 k-points) on 16 vCPUs (Intel Xeon).", "Together these used 94 vCPU-minutes."]}}